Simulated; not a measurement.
{"formula": "Ta3N5", "space_group": "Cmcm", "property": "relaxed structure and ground state", "method": {"name": "MS2", "program": "VASP 6.6.1", "in_general": "The crystal is relaxed with density functional theory in VASP, a plane-wave PAW code, using MS2, a meta-GGA functional, with spin. DFT starts from a learned potential's guess (PET-MAD or PET-OMat) where that lies near the starting structure, and from the starting structure too where the guess goes far. A few collinear magnetic orders are tried wherever a moment survives, and the relaxation keeps the starting symmetry unless such an order lowers it. All this is at 0 K, for perfectly ordered crystals, without zero-point energy, spin–orbit coupling, a Hubbard U or long-range dispersion forces. VASP gives the energies, forces and stresses, and our own optimiser moves the atoms and the cell, with the stress corrected for the finite cutoff. In our tests, runs on one structure settled in states up to 0.17 eV per atom apart, and volumes were up to 8% too small."}, "values": {"volume_Å3_per_atom": 12.7, "density_g_per_cm3": 10.02, "formation_energy_eV_per_atom": -1.043, "band_gap_eV": 1.39, "least_direct_gap_eV": 1.64, "magnetic_order": "none"}, "structure": {"cell": {"a": 3.879, "b": 10.226, "c": 10.248}, "sites": [["Ta", "4c", 0, 0.1984, 0.25], ["Ta", "8f", 0, 0.1335, 0.5594], ["N", "4c", 0, 0.7638, 0.25], ["N", "8f", 0, 0.047, 0.1197], ["N", "8f", 0, 0.3087, 0.0734]], "relaxed_in": "MS2", "starting_structure": "a measured one from the Crystallography Open Database", "before_relaxation": {"space_group": "Cmcm", "cell": {"a": 3.886, "b": 10.212, "c": 10.262}, "sites": [["Ta", "4c", 0, 0.1971, 0.25], ["Ta", "8f", 0, 0.1346, 0.5591], ["N", "4c", 0, 0.7632, 0.25], ["N", "8f", 0, 0.047, 0.1195], ["N", "8f", 0, 0.3086, 0.0738]]}}, "measured": ["Measured at 16 K: a = 3.886 Å, b = 10.212 Å and c = 10.262 Å (Acta Crystallographica C 47, 2291, 1991; COD 1005006). The relaxed volume is 0.2% smaller. In the measured cell, the relaxed fractional coordinates put every atom within 0.02 Å of its measured place."], "notes_on_the_results": {"notes": ["Relaxed Ta₃N₅: space group Cmcm, 16 atoms in the primitive cell, 12.70 Å³ per atom, 10.02 g/cm³", "Neighbours: Ta1 has 6 N (2 at 2.04, 2 at 2.05 and 2 at 2.13 Å) and 6 Ta at 3.24 Å. Ta2 has 6 N at 1.95 to 2.25 Å and 6 Ta (1 at 2.99, 3 at 3.24 and 2 at 3.30 Å). N1 has 4 Ta (2 at 2.05 and 2 at 2.22 Å). N2 has 3 Ta (1 at 1.95 and 2 at 2.04 Å). N3 has 4 Ta (2 at 2.03, 1 at 2.13 and 1 at 2.25 Å).", "Formation energy: −1.043 eV per atom, from bcc Ta (space group Im-3m) and N₂ molecules.", "Magnetism: no moments survive from a start with parallel spins.", "Band gap (MS2): 1.39 eV, indirect, from a point near k = (0.29, 0, 0) to the zone-boundary point k = (0, 1, 0). The least direct gap is 1.64 eV, at a point near k = (0, 0.5, 0). Here k is in the reciprocal axes of the conventional cell."]}, "run_times": {"this_calculation": ["VASP, MS2 single point, 2 runs (16 atoms): 6.6 min (96 k-points) and 14 min (24 k-points, spin-polarised, light settings) on 4 vCPUs (AMD EPYC).", "The learned potential PET-OMat, finite-difference Hessian to precondition DFT's relaxation (16 atoms): 5 s on 4 vCPUs (AMD EPYC).", "VASP, MS2 relaxation (16 atoms, 24 k-points, 3 steps): 17 min on 4 vCPUs (AMD EPYC).", "VASP, MS2 single point with band energies (16 atoms, 48 k-points, bands at 117 k-points): 24 min on 4 vCPUs (AMD EPYC).", "Together these used 4.1 vCPU-hours."]}}